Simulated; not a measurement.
{"material": "amorphous W₄₀Ni₃₀P₂₀B₁₀", "nominal_atomic_percent": {"B": 10.0, "Ni": 30.0, "P": 20.0, "W": 40.0}, "how_its_cells_were_made": "The learned potential PET-MAD-S 1.6 cooled 6 melts of about 100 atoms (starting temperature 4200 to 4500 K) at 110 to 120 K/ps, with its pressure corrected to DFT's, to 45% of their starting temperature, and then to 300 K in a few ps. VASP, in r²SCAN at one k-point, without spin, then relaxed each glass's atoms and volume at 0 K. So fast a quench leaves more disorder than a real glass has, and the composition may really crystallise or unmix.", "cells": 6, "density": {"method": "The volume that VASP's r²SCAN gave after the learned potential's quench.", "known_error": "Against 31 measured amorphous metals it was 3% high on average, and its root-mean-square error in a change was 9%.", "g_per_cm3": 12.6}, "resistivity": {"method": "Calculated by the Kubo–Greenwood formula, in r²SCAN without spin, by our plane-wave PAW DFT code, at 500 eV on a shifted 3×3×3 mesh. The formula's delta function is broadened to a half-width of 0.1 eV at 1/e of its height. The cells' conductivities are averaged over the axes and then over the cells. The structure is VASP's relaxed one, with no thermal motion, so the temperature enters only by the Fermi function. Spin–orbit coupling, localisation beyond the cell, and a real sample's impurities, voids and surfaces are left out.", "known_error": "It narrowly missed our bar on 93 measured amorphous metals with under 40% of Mn, Fe and Co. It was about 10% low on average, and the root-mean-square error of the logarithm was 26% (32% among films), against 53% for one constant. By a split made afterwards, the 71 that are based on transition metals give 21% against 28%, with 83% of clearly different pairs in the right order, where our bar is 85%. All ten that measure over 300 µΩ cm came out at 0.4 to 0.7 of that. Only one of the 93 held nitrogen, and none was a boride or phosphide of an early transition metal.", "numerical_tests": "In tests on other cells, a 4×4×4 mesh moved seven resistivities by −2 to +7%. In PBEsol, 200 atoms moved three glasses' by about 1%, and raised a better conductor's by 19%. Our own sum on VASP's matrix elements agreed within 3% in three cells, in r²SCAN and PBEsol.", "cautions": ["Some of these results are doubtful; see the notes after them."], "at_300_k_microohm_cm": 196.0, "its_standard_error_over_the_cells": 5.0, "by_cell_microohm_cm": {"1": 206.0, "2": 189.0, "3": 181.0, "4": 207.0, "5": 189.0, "6": 206.0}, "at_other_broadenings_microohm_cm": {"0.05 eV": 203.0, "0.2 eV": 188.0, "0.4 eV": 177.0}, "notes_on_the_results": {"cautions": ["In cells 1, 2, 4, 5 and 6, the program found no broadening at which the conductivity is level at 300 K.", "Among the checked alloys that were calculated at 100 to 200 µΩ cm, one constant did as well as this method (22%), so a small difference from another such alloy may not be real."]}}, "thermal_conductivity": {"method": "The electrons' part is from the same Kubo–Greenwood sums, in r²SCAN without spin, by our plane-wave PAW DFT code. The vibrations' part is by the harmonic theory of Allen and Feldman, in r²SCAN without spin, by our plane-wave PAW DFT code. That relaxed the atoms of cells 1 and 2 again, and found the force constants by perturbation theory, at 500 eV and Γ with the levels smeared by 0.2 eV. They were interpolated to 4×4×4 wavevectors, and the theory's delta function was given a standard deviation of 0.59 to 0.6 meV. The structure is frozen at every temperature. Anharmonicity and the long free paths of sound waves are left out.", "known_error": "It failed our check on 17 totals from laboratories, with a root-mean-square error of the logarithm of 44%, against 42% for a guess from one resistivity for all. Without one paper's three Fe–Sn films, whose values are indirect, those are 27 and 39%. By a split made afterwards, the seven non-magnetic ones, all bulk glasses of Zr or Pd, give 9 and 15%, but are too few to judge by. The electrons' part has the resistivity's error. In five non-magnetic glasses the vibrations' part was 0.4 to 0.8 of what the measured total leaves after the Wiedemann–Franz law. Only room temperature was compared.", "total_at_300_k_w_per_m_k": 4.24, "electrons_part_at_300_k_w_per_m_k": 3.77, "their_lorenz_number_v2_per_k2": 2.46e-08, "vibrations_part_at_300_k_w_per_m_k": 0.47, "total_by_temperature_w_per_m_k": {"100 K": 1.63, "150 K": 2.31, "200 K": 2.95, "250 K": 3.6, "300 K": 4.24, "400 K": 5.55, "500 K": 6.87, "600 K": 8.22}}, "thermopower": {"method": "The same Kubo–Greenwood sums, in r²SCAN without spin, by our plane-wave PAW DFT code.", "known_error": "It isn't converged in the mesh or the broadening, and halving or doubling that flipped its sign in about a third of 270 alloys. In three papers' nine glasses, eight of them based on Ca or Ga, its sign was right, and its root-mean-square error was 4 µV/K, against 6 for guessing zero. It didn't follow their changes with composition.", "at_300_k_microvolt_per_k": 4.2, "its_standard_error_over_the_cells": 1.0, "at_other_broadenings_microvolt_per_k": {"0.05 eV": 7.9, "0.2 eV": 0.9}}, "density_of_states": {"method": "Our sums over the same levels, in r²SCAN without spin, by our plane-wave PAW DFT code, each broadened by exp(−x²/s²) with s = 0.15 eV, and counting both spins.", "known_error": "It wasn't checked against measurements. A measured Sommerfeld coefficient is larger than the bare one, by the electrons' coupling to vibrations and spins.", "at_the_fermi_level_per_ev_and_atom": 0.52, "bare_sommerfeld_coefficient_mj_per_k2_and_mole_of_atoms": 1.2, "by_depth_below_the_fermi_level_per_ev_and_atom": {"0.5 eV": 0.69, "1 eV": 0.91, "1.5 eV": 1.15, "2 eV": 1.26, "2.5 eV": 1.23, "3 eV": 1.25, "3.5 eV": 1.11, "4 eV": 0.86, "4.5 eV": 0.65, "5 eV": 0.57, "5.5 eV": 0.5, "6 eV": 0.44, "6.5 eV": 0.39, "7 eV": 0.36, "7.5 eV": 0.32, "8 eV": 0.23}}, "thermodynamics": {"method": "Our harmonic sums over the modes of cells 1 and 2, in r²SCAN without spin, by our plane-wave PAW DFT code, at constant volume and with no part for electrons or spins.", "known_error": "They weren't checked against measurements. They leave out anharmonicity, expansion, the glass transition and the configurational entropy.", "heat_capacity_j_per_g_k": {"100 K": 0.132, "150 K": 0.174, "200 K": 0.198, "250 K": 0.214, "300 K": 0.224, "400 K": 0.235, "500 K": 0.241, "600 K": 0.245}, "vibrational_entropy_at_300_k_j_per_k_and_mole_of_atoms": 29.2, "zero_point_energy_mev_per_atom": 42.8}, "run_times": ["r²SCAN ground state and Kubo–Greenwood sums in our DFT code, 6 runs (100 atoms): 176 to 208 s each on 16 vCPUs (AMD EPYC).", "r²SCAN relaxation, perturbation theory and Allen–Feldman sums in our DFT code, 2 runs (100 atoms): 636 to 718 s each on 16 vCPUs (AMD EPYC)."]}